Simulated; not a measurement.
{"formula": "Ba(N3)2", "space_group": "P2_1/m", "property": "the electronic and static permittivities, Born charges and optical vibrations at Γ", "method": {"name": "the dielectric response, starting from the crystal as relaxed in PBE0", "program": "our DFT code", "run_in": "PBE0", "by_quantity": ["birefringence: PBE0, of the electrons alone, at long wavelengths; in size", "refractive index: PBE0, of the electrons alone, at long wavelengths"], "in_general": "Perturbation theory gives the electronic permittivity and, except in most magnets, the Born charges. Where it can't take the ground state's functional, another stands in. Harmonic vibrations give the ions' part. Against measurements, r²SCAN's electronic permittivity was typically 5% off (HSE06's 2%), at worst 31% high or 66% low, and the top frequency 3%. Across 120 crystals, r²SCAN's static permittivity was typically 4% off below 20, and 21% above. Our DFT code gives the electrons' response and force constants. A repeat uses VASP. Our own scripts take slopes where runs give only forces or Berry phases, impose symmetry and sum rules, find the modes, and apply Gonze and Lee's formulas.", "caveats": ["Our DFT code calculated the response to a field and the vibrations at Γ by perturbation theory in PBE0, for the relaxed crystal. The force constants come from a coarser k-mesh than usual, and are corrected by the change that r²SCAN shows between the two. The field's k-mesh was a little too coarse. So the response is corrected by two thirds of the change that r²SCAN shows from that mesh to a converged one, since HSE06's electronic permittivity changed by about that share in our tests."]}, "values": {"electronic_permittivity": 2.83, "static_permittivity": 7.5, "refractive_index": 1.683, "birefringence": 0.307, "lowest_optical_vibration_at_Γ_in_cm⁻¹": 46, "highest_vibration_at_Γ_without_the_longitudinal_shift_in_cm⁻¹": 2256, "highest_vibration_at_Γ_with_the_longitudinal_shift_in_cm⁻¹": 2305}, "structure": {"cell": {"a": 5.474, "b": 4.399, "c": 9.696, "beta": 99.13}, "sites": [["Ba", "2e", 0.1728, 0.25, 0.2185], ["N", "2e", 0.1399, 0.25, 0.903], ["N", "2e", 0.3488, 0.25, 0.8897], ["N", "2e", 0.5562, 0.25, 0.8789], ["N", "2e", 0.7113, 0.25, 0.3387], ["N", "2e", 0.7441, 0.25, 0.4604], ["N", "2e", 0.7764, 0.25, 0.5824]], "relaxed_in": "PBE0", "starting_structure": "a measured one from the Crystallography Open Database"}, "notes_on_the_results": {"notes": ["Our DFT code calculated the response to a field and the vibrations at Γ by perturbation theory in PBE0, for the relaxed crystal. The force constants come from a coarser k-mesh than usual, and are corrected by the change that r²SCAN shows between the two. The field's k-mesh was a little too coarse. So the response is corrected by two thirds of the change that r²SCAN shows from that mesh to a converged one, since HSE06's electronic permittivity changed by about that share in our tests. Uncorrected, its mean is 2.81.", "Electronic permittivity ε∞, with the ions held: 2.28 along b, and from 2.93 to 3.30 in the plane of a and c, with a mean of 2.83. Well below the gap and above the vibrations, the mean gives a refractive index of 1.683, and the birefringence is 0.307.", "Born charges in e, as means over directions, with their range over an element's sites: Ba +2.87, N −1.63 to +1.52.", "Static permittivity, with the ions free and the cell held: 5.64 along b, and from 7.99 to 8.85 in the plane of a and c, with a mean of 7.49. Of the 4.66 that the ions add to the mean, 1.49 comes from the vibration at 136 cm⁻¹ (kinetic energy 69% N and 31% Ba), 1.47 from that at 114 cm⁻¹ (65% N and 35% Ba) and 0.55 from that at 113 cm⁻¹ (82% N and 18% Ba). The lowest vibration that adds 0.1 or more is at 104 cm⁻¹ (93% N), and adds 0.22. The polar vibrations' mean frequency, weighted by what each adds and taken over inverse squares, is 127 cm⁻¹.", "Optical vibrations at Γ, without the longitudinal shift, run from 46 to 2256 cm⁻¹, and number 39. The lowest one's kinetic energy is 75% Ba and 25% N, and the highest one's 100% N. With the field that a long polar wave brings, the highest frequency in any direction is 2305 cm⁻¹."]}, "run_times": {"this_calculation": ["Our DFT code, PBE0 DFPT Γ-point phonons with their ground state (14 atoms, 18 k-points): 16 min on 16 vCPUs (Intel Xeon).", "Our DFT code, r²SCAN DFPT Γ-point phonons with their ground state, 2 runs (14 atoms): 60 s (18 k-points) and 6.4 min (48 k-points) on 16 vCPUs.", "Our DFT code, PBE0 single point (14 atoms, 12 k-points): 28 s on 16 vCPUs (AMD EPYC).", "Our DFT code, PBE0 DFPT permittivity and Born charges with their ground state (14 atoms, 12 k-points): 2.2 min on 16 vCPUs (Intel Xeon).", "Our DFT code, r²SCAN DFPT permittivity and Born charges with their ground state (14 atoms, 12 k-points): 36 s on 4 vCPUs (AMD EPYC).", "Our DFT code, r²SCAN DFPT permittivity and Born charges with their ground state (14 atoms, 48 k-points): 52 s on 16 vCPUs (Intel Xeon).", "Together these used 7.3 vCPU-hours."]}}